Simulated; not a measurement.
{"material": "amorphous Si₆₀Ca₄₀ oxide", "nominal_atomic_percent": {"Ca": 15.38, "O": 61.54, "Si": 23.08}, "how_its_cells_were_made": "The learned potential PET-MAD-S 1.6 cooled 6 melts of about 100 atoms (starting temperature 3500 to 4300 K) at 76 to 94 K/ps, with its pressure corrected to DFT's, to 45% of their starting temperature, and then to 300 K in a few ps. VASP, in r²SCAN+rVV10 without spin, then relaxed each glass's atoms and volume at 0 K. Springs kept the hot anions from pairing. So fast a quench leaves more disorder than a real glass has, and the composition may really crystallise or unmix.", "cell": "Number 6 of 6. One cell's values scatter about the glass's.", "atoms_in_the_cell": {"Ca": 15, "O": 61, "Si": 23}, "structure": {"method": "A learned potential's quench, last relaxed in r²SCAN+rVV10 by our DFT code.", "cubic_cell_side_angstrom": 11.025, "positions_angstrom": {"Ca": [[6.29, 2.06, 3.05], [5.93, 7.84, 7.74], [0.93, 0.5, 4.1], [10.39, 6.13, 8.37], [6.33, 10.26, 0.36], [8.94, 3.63, 5.58], [5.64, 4.05, 6.37], [1.58, 5.72, 0.29], [8.67, 10.47, 8.72], [0.79, 10.45, 1.06], [2.51, 8.03, 4.6], [1.68, 3.67, 7.49], [1.76, 10.88, 7.9], [6.97, 2.94, 10.97], [3.59, 2.85, 1.24]], "O": [[10.37, 5.06, 0.67], [4.24, 3.09, 3.43], [4.19, 6.34, 8.63], [10.6, 5.08, 6.33], [9.26, 9.12, 3.72], [8.44, 9.54, 10.69], [0.89, 1.63, 6.34], [7.41, 0.2, 6.8], [7.15, 2.25, 5.1], [8.44, 7.86, 8.61], [0.85, 10.04, 9.86], [2.48, 8.39, 8.71], [4.1, 9.5, 1.31], [2.82, 1.78, 8.63], [10.3, 7.24, 2.18], [7.39, 10.8, 4.23], [10.47, 0.6, 2.29], [8.16, 1.97, 1.68], [7.64, 3.68, 7.45], [5.81, 5.33, 10.31], [8.88, 6.03, 4.78], [1.95, 8.36, 0.43], [3.72, 7.62, 6.5], [0.82, 9.28, 3.13], [0.32, 5.16, 3.83], [10.47, 10.83, 7.51], [0.04, 7.47, 4.78], [0.34, 7.29, 9.91], [3.52, 1.31, 5.13], [4.6, 3.79, 8.46], [7.92, 1.6, 9.29], [4.93, 2.05, 10.4], [3.29, 4.54, 10.58], [8.67, 6.85, 0.07], [5.32, 1.52, 7.78], [6.7, 6.2, 6.42], [4.94, 10.41, 6.34], [8.94, 3.92, 9.74], [1.64, 2.83, 4.08], [6.15, 6.56, 1.66], [3.01, 7.28, 2.59], [1.71, 6.05, 7.63], [10.41, 2.43, 0.36], [4.13, 10.14, 3.83], [5.13, 0.72, 1.81], [2.51, 0.49, 2.18], [6.13, 3.92, 1.77], [9.46, 1.15, 5.43], [8.35, 5.35, 2.19], [0.49, 4.23, 9.55], [10.29, 3.06, 2.96], [2.32, 10.12, 5.7], [9.86, 2.47, 7.64], [7.1, 8.08, 4.59], [3.38, 3.8, 5.9], [1.61, 3.99, 1.76], [6.13, 10.06, 8.69], [4.13, 7.17, 0.17], [6.45, 7.89, 10.34], [6.52, 5.42, 4.01], [7.01, 9.25, 2.15]], "Si": [[3.32, 8.06, 1.27], [9.75, 1.95, 1.83], [10.46, 1.2, 6.78], [7.64, 9.29, 3.57], [3.23, 2.85, 4.63], [4.38, 4.99, 9.54], [3.94, 10.8, 2.31], [6.73, 5.25, 2.39], [5.9, 0.05, 7.48], [0.75, 3.78, 3.07], [8.5, 2.85, 8.5], [10.38, 3.83, 10.58], [7.83, 0.82, 5.36], [2.93, 7.06, 7.76], [4.33, 2.19, 8.92], [8.13, 8.07, 10.17], [9.41, 6.19, 1.32], [7.3, 6.52, 4.98], [10.61, 8.32, 3.39], [10.52, 5.94, 4.99], [3.73, 10.75, 5.29], [5.68, 6.73, 0.15], [1.34, 8.52, 9.9]]}}, "density": {"method": "The volume that VASP's r²SCAN+rVV10 gave after the learned potential's quench.", "known_error": "It was 4% from the measured density (root mean square) in 45 oxide glasses and dense films.", "g_per_cm3": 2.75}, "thermal_conductivity": {"method": "Calculated by the harmonic theory of Allen and Feldman, in r²SCAN+rVV10 without spin, by our plane-wave PAW DFT code. That relaxed the cell's atoms again at its volume, to 0.003 eV/Å, and found its force constants by perturbation theory, at 500 eV and Γ. They were interpolated to 4×4×4 wavevectors, with the long-ranged forces of the Born charges. A mode's diffusivity sums its couplings to the others by the heat flux, and we gave that sum's delta function a Gaussian's standard deviation of 1.3 meV, which is four spacings of the lower half of the modes. The modes have Bose–Einstein statistics, and the structure is frozen at every temperature. Anharmonicity, the long free paths of sound waves, any electrons' heat and a film's interfaces are left out.", "known_error": "It usually reads low, and it failed its check on films. For about 55 bulk oxide glasses at room temperature, it gave a median 0.8 of the measured value, and 0.65 to 1.1 for eight in ten. About a quarter of those were measured as diffusivities, which we multiplied by our own heat capacities. For 19 oxide and nitride films the median was 0.8 too, but that range was 0.5 to 1.6, and it predicted the changes between one laboratory's films no better than assuming none. In–Zn and In–Ga–Zn oxides read 0.45 to 0.75, and no oxide of Hf or Zr could be checked. Other temperatures are nearly unchecked, and the cold values can be much lower still, as Si₃N₄'s was at 100 K.", "at_300_k_w_per_m_k": 0.847, "along_x_y_and_z_at_300_k_w_per_m_k": [0.817, 0.843, 0.88], "by_temperature_w_per_m_k": {"100 K": 0.468, "150 K": 0.624, "200 K": 0.726, "250 K": 0.796, "300 K": 0.847, "400 K": 0.916, "500 K": 0.958, "600 K": 0.985}}, "dielectric_response": {"method": "Perturbation theory in r²SCAN+rVV10 by our DFT code, on a shifted 2×2×2 mesh, with the ions' part from the harmonic modes at Γ. One soft mode can dominate that part in a cell.", "known_error": "These weren't themselves checked against measurements. In 356 oxide cells both constants were a median 2% above those of a method in VASP, whose static constant erred by about 25% against measured oxides. That one was 1.6 to 1.8 times too high for five of nine films with much La or Zr, and only 0.4 to 0.6 of the four highest measured constants, those of Nb₂O₅, SrTa₂O₆, LaLuO₃ and a bismuth borate.", "electronic_dielectric_constant": 2.61, "static_dielectric_constant": 8.3, "mean_born_charges_e": {"Ca": 2.37, "O": -1.75, "Si": 3.09}}, "run_times": ["r²SCAN+rVV10 relaxation, perturbation theory with a field and Allen–Feldman sums in our DFT code (99 atoms): 379 s on 16 vCPUs (AMD EPYC)."]}